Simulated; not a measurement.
{"formula": "Ba2ZnAl2", "space_group": "Immm", "property": "electric field gradients and quadrupole couplings", "method": {"name": "r²SCAN", "program": "dft", "known_error": "In our tests on 74 crystals, none a known magnet or with a U, 83 quadrupole couplings lay typically 10% from the measured ones, but small ones can be far off, and in four salts with nearly degenerate d orbitals Fe's Mössbauer splittings were mostly 1.6 to 3 times too large."}, "notes": ["The gradients are for atoms at rest. Vzz is the tensor's principal value of largest size. A coupling is the size of eQVzz/h, for the isotope's tabulated quadrupole moment Q (Stone, IAEA, INDC(NDS)-0833, 2021).", "The gradients are those of the magnetic state, whose order, uneven filling of the orbitals or slight distortion can give a site a gradient or an asymmetry that the structure's symmetry forbids. Where it makes a site's atoms differ, the largest is given. An NQR line leaves out the hyperfine field of that order, which would split it."], "caution": "Some of these results are doubtful; see the notes after them.", "values": {"sites": {"Ba": {"Vzz_1e21_V_per_m2": -2.88, "asymmetry": 0.86, "isotope": "137Ba", "quadrupole_coupling_size_MHz": 16.5, "highest_NQR_line_MHz": 9.18}, "Zn": {"Vzz_1e21_V_per_m2": -7.84, "asymmetry": 0.79, "isotope": "67Zn", "quadrupole_coupling_size_MHz": 23.1, "highest_NQR_line_MHz": 6.34}, "Al": {"Vzz_1e21_V_per_m2": 1.84, "asymmetry": 0.43, "Vzz_axis": "along c", "isotope": "27Al", "quadrupole_coupling_size_MHz": 6.52, "highest_NQR_line_MHz": 1.89}}}, "structure": {"cell": {"a": 4.341, "b": 7.146, "c": 10.434}, "sites": [["Ba", "4i", 0, 0, 0.3218], ["Zn", "2b", 0, 0.5, 0.5], ["Al", "4g", 0, 0.1877, 0]], "relaxed_in": "r²SCAN", "starting_structure": "a calculated one from the Alexandria database"}, "ground_state": {"method": "r²SCAN", "program": "dft", "energy_above_hull_meV_per_atom": 61, "magnetic_order": "ferromagnetic", "kind_of_order_is_decided_in_this_method": false}, "notes_on_the_results": {"notes": ["By Löwdin's projections, Al's p orbital along the axis of Vzz holds 0.80 electrons, and the two across it 0.88 each on average. These counts move charge from anions to cations, so they compare only between sites with like neighbours, and to about 0.03 electron. In our tests an imbalance of under 0.2 electron followed the gradient poorly.", "At Ba and Zn, a coarser mesh of k-points may change the gradient by up to a quarter, or by 0.04 × 10²¹ V/m² where it is small.", "Where the asymmetry is near 1, Vzz's sign and axis say little.", "The remaining notes are on the crystal's structure and ground state.", "The magnetic order is undecided, since a rougher run with opposed spins, which are slight within the atomic spheres, ended near or below parallel spins and wasn't followed up. DFT often gives a metal weak moments that the real one lacks, so this one's may not be real."]}, "run_times": {"this_property": ["r²SCAN single point with electric field gradients, 2 runs (5 atoms, spin-polarised): 24 s (1,215 k-points) and 44 s (2,400 k-points) on 16 vCPUs (AMD EPYC).", "r²SCAN single point (5 atoms, 576 k-points, spin-polarised): 59 s on 4 vCPUs (AMD EPYC).", "Together these used 22 vCPU-minutes."]}}